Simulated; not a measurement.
{"property": "energy of a planar fault", "host": "ZnTe", "host_structure": "zinc-blende", "fault": "coherent twin boundary on (1 1 1)", "series": ["The coherent twin boundary on (1 1 1) in zinc-blende crystals", "Planar faults in zinc-blende ZnTe"], "definition": "The energy is the excess over the perfect crystal, for each unit of the fault's area. The twin is a rotated one, which keeps the crystal's polarity.", "method": "r²SCAN, with plane waves and PAW, in a periodic cell of 40 atoms with no vacuum, and two boundaries in its 71 Å. The stacking defines the structure, so none was searched for. The atoms and the cell relaxed along the normal, keeping the threefold symmetry. The plane waves faded out smoothly about a cutoff of 360 eV, with Gaussian smearing of 0.01 eV, and energies are taken to zero width. It was relaxed on 6×6×1 k-points, and its energy is on 11×11×1. The DFT code's search for lower electronic states ran on each final structure, and included magnetic ones. HSE06, PBEsol and LDA repeated it as single points on r²SCAN's structures, at 300, 300 and 300 eV. The structures were scaled by 0.992 for PBEsol and 0.981 for LDA, which brings the pure host to that functional's own volume. HSE06 took the coarser mesh, and its energies add r²SCAN's change from that to the finer one. TASK gave band edges alone. There is no spin–orbit coupling, and no vibration or temperature. Neighbours are listed out to 3.23 Å, or to 1.22 times the nearest one's distance if that is more.", "known_errors": "Against measured intrinsic, I2 and single Shockley faults in 20 semiconductors, the median error was 10% (6 mJ/m²) in r²SCAN, 11% in HSE06, 18% in PBEsol and 29% in LDA. r²SCAN missed by a factor of 1.7 to 4.6 in ZnO, where it was low, and in GaN, InN, BeO, ZnS and ZnSe, where it was high. Other stackings' energies weren't checked. Cells half as long again moved 14 faults' energies by 1.2 mJ/m² (0.5%) on average, and at most by 9 (2.5%).", "fault_energy_mJ_per_m2": {"r2SCAN": 11.0, "HSE06": 8.6, "PBEsol": 10.4, "LDA": 11.4}, "agreement": "The methods agree on the sign. They span 2.8, or 27% of their mean size.", "band_edges": {"about": "These are one-electron levels of the repeated cell, with no exciton. Each shift is from the perfect crystal's edge, aligned by the atoms' potentials midway between faults, and a narrowing over the gap means that the bands overlap. r²SCAN looked for the edges at the crystal's valleys and along lines of the plane's zone, and the other functionals took its best k-points, which are in the cell's first two reciprocal vectors. A share is a level's within 4 Å of a fault's middle, where 20% of the atoms lie. A level that the fault binds weakly or repels depends on the faults' spacing, and on the field that their steps of potential leave between them. A shift away from the gap comes from the repetition, and a lone fault has none. Against 12 measured falls of an exciton's energy at stacking faults, HSE06's narrowing had a median error of 23% (0.03 eV). It was within 15% for six of seven faults in 4H-SiC and 78% too large for the (4,1) fault, and 31 to 52% too small in GaN, ZnO and GaAs. Other boundaries' levels weren't checked. Cells half as long again moved five narrowings by 0.02 eV (14%) on average, and more than doubled 3C-SiC's, which is polar.", "HSE06": {"perfect_gap_eV": 2.238, "narrowing_eV": -0.002, "last_filled_level": {"shift_eV": 0.004, "share_near_a_fault": 0.25, "k_in_the_plane": [0.0, 0.0]}, "first_empty_level": {"shift_eV": 0.006, "share_near_a_fault": 0.18, "k_in_the_plane": [0.0, 0.0]}}, "r2SCAN": {"perfect_gap_eV": 1.797, "narrowing_eV": -0.001, "last_filled_level": {"shift_eV": 0.005, "share_near_a_fault": 0.24, "k_in_the_plane": [0.0, 0.0]}, "first_empty_level": {"shift_eV": 0.006, "share_near_a_fault": 0.18, "k_in_the_plane": [0.0, 0.0]}}, "TASK": {"perfect_gap_eV": 2.664, "narrowing_eV": -0.002, "last_filled_level": {"shift_eV": 0.005, "share_near_a_fault": 0.24, "k_in_the_plane": [0.0, 0.0]}, "first_empty_level": {"shift_eV": 0.006, "share_near_a_fault": 0.17, "k_in_the_plane": [0.0, 0.0]}}, "agreement_on_the_narrowing": "Every method is within 0.01 of zero."}, "rise_in_an_electron's_potential_energy_across_the_fault_towards_the_cation_face_eV": {"r2SCAN": -0.009, "HSE06": -0.007, "PBEsol": -0.011, "LDA": -0.014}, "at_the_fault_r2SCAN": {"energy_for_each_cell_of_the_plane_meV": 11.1, "area_of_that_cell_ang2": 16.19, "on_the_coarser_mesh_mJ_per_m2": 10.9, "expansion_along_the_normal_ang": 0.018, "before_relaxing_mJ_per_m2": 11.3, "layers_by_cubic_or_hexagonal_stacking": "ccccchccccccccchcccc", "nearest_inequivalent_atoms": [{"element": "Zn", "height_ang": -4.86, "stacking": "cubic", "neighbours_ang": "4 Te at 2.648", "bader_charge_e": 0.61}, {"element": "Te", "height_ang": -2.22, "stacking": "cubic", "neighbours_ang": "4 Zn at 2.648", "bader_charge_e": -0.61}, {"element": "Zn", "height_ang": -1.33, "stacking": "hexagonal", "neighbours_ang": "3 Te at 2.649, 1 Te at 2.657", "bader_charge_e": 0.61}, {"element": "Te", "height_ang": 1.33, "stacking": "hexagonal", "neighbours_ang": "3 Zn at 2.649, 1 Zn at 2.657", "bader_charge_e": -0.61}, {"element": "Zn", "height_ang": 2.22, "stacking": "cubic", "neighbours_ang": "4 Te at 2.648", "bader_charge_e": 0.61}, {"element": "Te", "height_ang": 4.86, "stacking": "cubic", "neighbours_ang": "4 Zn at 2.647", "bader_charge_e": -0.61}]}, "perfect_crystal_r2SCAN": {"space_group": "F-43m (216)", "unstrained_cell_to_which_the_indices_refer": {"a_ang": 6.114, "b_ang": 6.114, "c_ang": 6.114, "alpha": 90.0, "beta": 90.0, "gamma": 90.0}, "bulk_modulus_at_fixed_shape_and_sites_GPa": 50, "unstrained_gap_eV": 1.8, "atoms": [{"element": "Te", "neighbours_ang": "4 Zn at 2.648", "bader_charge_e": -0.61}, {"element": "Zn", "neighbours_ang": "4 Te at 2.648", "bader_charge_e": 0.61}]}, "structure_r2SCAN": {"space_group": "P6_3mc (186)", "cell_ang": [[4.323, 0.0, 0.0], [2.162, 3.744, 0.0], [0.0, 0.0, 70.637]], "atoms_ang": ["Zn 0.000 0.000 -0.017", "Te 0.000 0.000 2.630", "Zn 4.323 2.496 3.513", "Te 4.323 2.496 6.161", "Zn 2.162 1.248 7.044", "Te 2.162 1.248 9.691", "Zn 0.000 0.000 10.574", "Te 0.000 0.000 13.221", "Zn 4.323 2.496 14.104", "Te 4.323 2.496 16.751", "Zn 2.162 1.248 17.639", "Te 2.162 1.248 20.295", "Zn 4.323 2.496 21.183", "Te 4.323 2.496 23.828", "Zn 0.000 0.000 24.711", "Te 0.000 0.000 27.358", "Zn 2.162 1.248 28.241", "Te 2.162 1.248 30.888", "Zn 4.323 2.496 31.772", "Te 4.323 2.496 34.419", "Zn 0.000 0.000 35.302", "Te 0.000 0.000 37.949", "Zn 2.162 1.248 38.832", "Te 2.162 1.248 41.479", "Zn 4.323 2.496 42.362", "Te 4.323 2.496 45.009", "Zn 0.000 0.000 45.893", "Te 0.000 0.000 48.540", "Zn 2.162 1.248 49.422", "Te 2.162 1.248 52.069", "Zn 4.323 2.496 52.957", "Te 4.323 2.496 55.614", "Zn 2.162 1.248 56.502", "Te 2.162 1.248 59.147", "Zn 0.000 0.000 60.030", "Te 0.000 0.000 62.677", "Zn 4.323 2.496 63.560", "Te 4.323 2.496 66.207", "Zn 2.162 1.248 67.090", "Te 2.162 1.248 69.737"]}, "run_times": ["r²SCAN relaxation of the perfect crystal, in the DFT code (2 atoms): 9 s on 8 vCPUs (AMD EPYC).", "r²SCAN relaxation of a fault, with single points of it and of the perfect crystal, in the DFT code (40 atoms): 826 s on 16 vCPUs (Intel Xeon).", "HSE06 single points on r²SCAN's structures, in the DFT code (40 atoms): 1,251 s on 16 vCPUs (Intel Xeon).", "PBEsol search for the perfect crystal's volume, in the DFT code (2 atoms): 5 s on 8 vCPUs (AMD EPYC).", "PBEsol single points on r²SCAN's structures, in the DFT code (40 atoms): 139 s on 16 vCPUs (Intel Xeon).", "LDA search for the perfect crystal's volume, in the DFT code (2 atoms): 3 s on 8 vCPUs (AMD EPYC).", "LDA single points on r²SCAN's structures, in the DFT code (40 atoms): 135 s on 16 vCPUs (Intel Xeon).", "TASK single points on r²SCAN's structures, in the DFT code (40 atoms): 554 s on 16 vCPUs (Intel Xeon 6975P-C)."]}